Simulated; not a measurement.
{"formula": "Ga5Al2", "space_group": "P4/mbm", "property": "orbital make-up of the electronic states", "method": {"name": "r²SCAN, with Löwdin's projections of the states", "program": "our DFT code", "known_error": "In our tests on 61 crystals, our DFT code and VASP agreed within 0.05 eV on a centre and 1 point on a share nine times in ten, but another choice of orbitals often changes a share by 10 to 60% of itself, and typically moves a centre by 0.1 eV, or by 0.3 for an early metal's d and 0.7 for a metal's p."}, "notes": ["Our DFT code projects the states on free atoms' orbitals, made orthogonal by Löwdin's method, and our own script averages over energy, so counts and shares are approximate.", "A shell's centre is the mean energy of the middle 80% of its filled states, over all its element's atoms, and its marks are the means around their 10% and 90% points. Its count includes its share of the bonds, so a formally empty shell has one too.", "Energies are from the Fermi level, and states are counted down to −17 eV. A shell may have gaps between its marks, so its centre is a mean and needn't be a level. Weight in a distant band can pull a mark far out, and the centre too.", "Densities of states are of both spins, and are converged to about 5%, except beside narrow peaks and in dips. Those at the Fermi level are averaged over about 0.1 eV, so beside a steep edge they take in its tail.", "The rest of the states lies in shells that aren't named, such as most elements' outer s, or in no orbital, as between the atoms."], "structure": {"cell": {"a": 9.339, "c": 2.791}, "sites": [["Ga", "2c", 0, 0.5, 0.5], ["Ga", "8j", 0.0609, 0.2045, 0.5], ["Al", "4g", 0.1817, 0.6817, 0]], "relaxed_in": "r²SCAN", "starting_structure": "a calculated one from the Open Quantum Materials Database"}, "values": {"filled_shells": {"Ga 4s": {"electrons_per_atom": 1.2, "centre_eV": -5.57, "lower_mark_eV": -10.2, "upper_mark_eV": -1.2}, "Ga 4p": {"electrons_per_atom": 1.9, "centre_eV": -4.07, "lower_mark_eV": -9.3, "upper_mark_eV": -0.7}, "Al 3p": {"electrons_per_atom": 1.8, "centre_eV": -5.44, "lower_mark_eV": -9.8, "upper_mark_eV": -1.1}}, "states_at_the_fermi_level_per_eV_per_atom": 0.34, "mean_states_per_eV_per_atom_in_ranges_from_the_fermi_level": {"−1.5 to 0 eV": 0.36, "−0.3 to 0 eV": 0.36, "0 to 0.3 eV": 0.34, "0 to 1.5 eV": 0.37}, "shares_at_the_fermi_level_percent": {"Ga 4p": 54, "Ga 4s": 19, "Al 3p": 13, "the rest": 13}, "states_at_the_fermi_level_per_eV_per_atom_of_its_element": {"Ga 4s": 0.092, "Ga 4p": 0.26, "Al 3p": 0.16}}, "ground_state": {"method": "r²SCAN", "program": "our DFT code", "energy_above_hull_meV_per_atom": 94, "magnetic_order": "none"}, "notes_on_the_results": {"notes": ["Within 1.5 eV of the Fermi level the density of states, per eV and atom and averaged over about 0.1 eV, is highest (0.42) at +0.90 eV. Within 1.5 eV of the Fermi level it is lowest (0.32) at +1.35 eV."]}, "run_times": {"this_property": ["Our DFT code, r²SCAN single point with density of states (14 atoms, 208 k-points, 1,127-point k-mesh for the density of states): 21 s on 16 vCPUs (Intel Xeon)."]}}